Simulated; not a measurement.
{"formula": "Mg3GaAl", "space_group": "Immm", "property": "orbital make-up of the electronic states", "method": {"name": "r²SCAN, with Löwdin's projections of the states", "program": "our DFT code", "known_error": "In our tests on 61 crystals, our DFT code and VASP agreed within 0.05 eV on a centre and 1 point on a share nine times in ten, but another choice of orbitals often changes a share by 10 to 60% of itself, and typically moves a centre by 0.1 eV, or by 0.3 for an early metal's d and 0.7 for a metal's p."}, "notes": ["Our DFT code projects the states on free atoms' orbitals, made orthogonal by Löwdin's method, and our own script averages over energy, so counts and shares are approximate.", "A shell's centre is the mean energy of the middle 80% of its filled states, over all its element's atoms, and its marks are the means around their 10% and 90% points. Its count includes its share of the bonds, so a formally empty shell has one too.", "Energies are from the Fermi level, and states are counted down to −17 eV. A shell may have gaps between its marks, so its centre is a mean and needn't be a level. Weight in a distant band can pull a mark far out, and the centre too.", "Densities of states are of both spins, and are converged to about 5%, except beside narrow peaks and in dips. Those at the Fermi level are averaged over about 0.1 eV, so beside a steep edge they take in its tail."], "caution": "Some of these results are doubtful; see the notes after them.", "structure": {"cell": {"a": 5.523, "b": 8.356, "c": 8.76}, "sites": [["Mg", "4e", 0.2528, 0, 0], ["Mg", "8l", 0, 0.3198, 0.1785], ["Ga", "4i", 0, 0, 0.2695], ["Al", "4h", 0, 0.1891, 0.5]], "relaxed_in": "r²SCAN", "starting_structure": "a calculated one from the Alexandria database"}, "values": {"filled_shells": {"Ga 4s": {"electrons_per_atom": 1.4, "centre_eV": -6.79, "lower_mark_eV": -9.1, "upper_mark_eV": -2.3}, "Ga 4p": {"electrons_per_atom": 3.4, "centre_eV": -3.04, "lower_mark_eV": -6.0, "upper_mark_eV": -0.8}, "Al 3p": {"electrons_per_atom": 3.0, "centre_eV": -3.08, "lower_mark_eV": -7.1, "upper_mark_eV": -0.7}}, "states_at_the_fermi_level_per_eV_per_atom": 0.32, "mean_states_per_eV_per_atom_in_ranges_from_the_fermi_level": {"−1.5 to 0 eV": 0.34, "−0.3 to 0 eV": 0.31, "0 to 0.3 eV": 0.34, "0 to 1.5 eV": 0.38}, "shares_at_the_fermi_level_percent": {"Ga 4p": 27, "Al 3p": 23, "Ga 4s": 4, "the rest": 47}, "states_at_the_fermi_level_per_eV_per_atom_of_its_element": {"Ga 4s": 0.056, "Ga 4p": 0.42, "Al 3p": 0.37}}, "ground_state": {"method": "r²SCAN", "program": "our DFT code", "energy_above_hull_meV_per_atom": 69, "magnetic_order": "none"}, "notes_on_the_results": {"notes": ["Within 1.5 eV of the Fermi level the density of states, per eV and atom and averaged over about 0.1 eV, is highest (0.46) at +1.40 eV. Within 1.5 eV of the Fermi level it is lowest (0.26) at −0.65 eV.", "The rest of the states lies in shells that aren't named, such as most elements' outer s, or in no orbital, as between the atoms. At the Fermi level it is so large that the named shells are a poor description. Most metals' empty p shells aren't projected on, so their neighbours' counts and shares take in part of that weight.", "The remaining notes are on the crystal's structure and ground state.", "The crystal's relaxation moved far from the starting structure.", "The crystal's relaxation began in space group P-1 with 10 atoms in the primitive cell, and ended within 0.03 Å of the higher symmetry of space group Immm."]}, "run_times": {"this_property": ["Our DFT code, r²SCAN single point with density of states (10 atoms, 288 k-points, 1,694-point k-mesh for the density of states): 97 s on 16 vCPUs (Intel Xeon)."]}}